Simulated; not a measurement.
{"formula": "InRh2Te3", "space_group": "P-3m1", "property": "band gap", "method": {"name": "HSE06, without phonons or spin–orbit coupling", "program": "dft", "known_error": "In our tests HSE06 closed several narrow gaps, of up to 0.3 eV, and an optical one of 0.75 eV. A zero can also be false where the real crystal has a lower symmetry."}, "notes": ["The calculation keeps the crystal's symmetry, so it could miss a gap that needs orbitals or charges to order, or atoms to pair."], "structure": {"cell": {"a": 7.716, "c": 5.567}, "sites": [["In", "2d", "1/3", "2/3", 0.2911], ["Rh", "1a", 0, 0, 0], ["Rh", "3e", 0.5, 0, 0], ["Te", "6i", 0.1712, 0.8288, 0.7472]], "relaxed_in": "r²SCAN", "starting_structure": "a calculated one from the Alexandria database"}, "values": {"band_gap_eV": 0.0, "band_gap_with_spin_orbit_eV": null}, "ground_state": {"method": "r²SCAN", "program": "dft", "energy_above_hull_meV_per_atom": 89, "band_gap_eV": 0.0, "band_gap_with_spin_orbit_eV": 0.0, "magnetic_order": "none"}, "notes_on_the_results": {"notes": ["HSE06 with spin–orbit coupling wasn't run, since so plain a metal would have no gap with it either."]}, "run_times": {"this_property": ["HSE06 single point with band energies (12 atoms, 60 k-points, bands at 10 k-points): 37 s on 16 vCPUs (AMD EPYC).", "HSE06 single point (12 atoms, 60 k-points): 15 s on 16 vCPUs (AMD EPYC).", "Together these used 14 vCPU-minutes."]}}